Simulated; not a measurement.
{"formula": "MgMn5O8", "space_group": "I-4m2", "property": "phonon spectrum", "method": {"name": "harmonic phonons by finite displacements in r²SCAN+U", "program": "The DFT code for the forces and phonopy 4.13 for the interpolation, with our own scripts for the force constants and sums", "known_error": "In our tests of r²SCAN on magnetic insulators, mostly with a U, the highest optical frequency at Γ, without any longitudinal shift, was typically 1% from the measured one and at worst 35% (17 crystals), and the entropy, which lacks the spins' part, up to 22% too low (4)."}, "notes": ["The force constants are from frozen waves at 6 distinct wavevectors, on a superlattice that is at least 11 Å across.", "Its magnetic state has less symmetry than its space group, as has any distortion that comes with it, which can split modes, and where it makes two kinds of one named point, the softer is listed.", "The LO–TO splitting is from Born charges and ε∞ found by perturbation theory with PBEsol+U, on the crystal as relaxed in PBEsol+U, with a U of 3.9 eV on Mn, so the longitudinal modes and the highest frequency are less sure than the rest.", "The optical frequencies at Γ are without the shift of the longitudinal modes.", "The sums over the modes are given whether or not the crystal survives to each temperature, and leave out anharmonicity, thermal expansion and the spins' part.", "The forces are those of its calculated ferrimagnetic order at 0 K.", "An instability between the calculated wavevectors could be missed, as could a weak one to a uniform strain.", "The Debye temperature is that of a Debye spectrum with the same mean frequency, and can lie far from the usual one, which rests on the sound waves.", "The dispersion's lines are in the reciprocal axes of the conventional cell, and run from Γ up to the wave that doubles the primitive cell. A point with * is interpolated, which is least sure for the lowest branches, and can make a real mode imaginary. At ζ = 0 the longitudinal modes have their shift for that direction. The moments make some equivalent directions unlike. Each line is only one of those, and its indices don't say which.", "Wavevectors q are in the reciprocal axes of the conventional cell.", "The remaining notes are on the crystal's structure and ground state.", "In our tests on oxides, the gap in r²SCAN with a U missed measured ones by 0.5 eV on average, and was about as often too wide as too narrow.", "r²SCAN+U can choose the wrong magnetic order, or give one to a crystal that really has none."], "caution": "The crystal's structure or ground state is in some doubt; see the notes after the results.", "structure": {"cell": {"a": 5.754, "c": 9.415}, "sites": [["Mg", "2a", 0, 0, 0], ["Mn", "2c", 0, 0.5, 0.25], ["Mn", "8i", 0.2512, 0, 0.3757], ["O", "8i", 0.2221, 0, 0.6172], ["O", "8i", 0.2741, 0, 0.129]], "relaxed_in": "r²SCAN+U (U = 1.7 eV on Mn)", "starting_structure": "a calculated one from the Materials Project"}, "values": {"has_imaginary_modes": false, "highest_frequency_cm-1": 697, "optical_frequencies_at_gamma_cm-1": [127, 128, 160, 169, 189, 199, 214, 222, 224, 228, 264, 266, 279, 298, 300, 311, 312, 366, 383, 386, 388, 395, 398, 424, 459, 471, 489, 490, 499, 504, 521, 570, 572, 602, 614, 615, 629, 635, 658], "highest_longitudinal_frequency_at_gamma_cm-1": 697, "frequencies_at_zone_boundary_cm-1": {"q = (1/2, 0, 1/2)": [86, 91, 122, 136, 144, 154, 180, 192, 200, 212, 216, 233, 247, 268, 283, 285, 289, 308, 325, 345, 354, 365, 376, 384, 397, 422, 436, 440, 446, 486, 510, 523, 552, 562, 567, 577, 590, 601, 614, 633, 660, 686], "q = (0, 0, 1)": [97, 98, 111, 112, 169, 180, 184, 184, 191, 194, 196, 253, 257, 259, 284, 285, 303, 307, 333, 349, 370, 371, 373, 374, 391, 392, 466, 486, 486, 494, 500, 501, 508, 508, 564, 566, 616, 617, 626, 628, 646, 651], "q = (1/2, 1/2, 0)": [108, 128, 133, 160, 161, 167, 194, 195, 207, 217, 219, 231, 236, 263, 274, 274, 293, 299, 315, 337, 340, 358, 387, 392, 393, 421, 433, 441, 461, 465, 551, 562, 567, 581, 584, 584, 592, 598, 613, 615, 631, 642]}, "dispersion_cm-1": {"(ζ, 0, 0)": {"ζ = 0": [0, 0, 0, 127, 129, 160, 170, 189, 199, 215, 222, 224, 228, 265, 271, 279, 298, 301, 311, 312, 366, 383, 386, 388, 396, 401, 424, 459, 471, 489, 499, 504, 521, 567, 570, 572, 602, 614, 629, 635, 658, 697], "ζ = 1/2*": [81, 103, 126, 129, 144, 154, 179, 192, 194, 215, 217, 229, 245, 271, 276, 287, 290, 318, 337, 344, 345, 354, 377, 384, 391, 432, 435, 440, 444, 486, 510, 522, 553, 562, 567, 581, 587, 603, 618, 631, 652, 690], "ζ = 1": [97, 98, 111, 112, 169, 180, 184, 184, 191, 194, 196, 253, 257, 259, 284, 285, 303, 307, 333, 349, 370, 371, 373, 374, 391, 392, 466, 486, 486, 494, 500, 501, 508, 508, 564, 566, 616, 617, 626, 628, 646, 651]}, "(ζ, ζ, 0)": {"ζ = 0": [0, 0, 0, 127, 129, 161, 169, 189, 199, 216, 222, 224, 228, 264, 273, 279, 298, 300, 311, 312, 366, 383, 386, 388, 398, 398, 424, 459, 471, 489, 498, 504, 521, 569, 570, 572, 602, 614, 629, 635, 658, 696], "ζ = 1/4*": [70, 93, 131, 137, 156, 162, 171, 193, 195, 203, 217, 219, 231, 254, 265, 281, 297, 323, 335, 336, 353, 363, 379, 385, 392, 414, 427, 434, 462, 504, 512, 527, 532, 571, 577, 589, 595, 603, 621, 625, 650, 681], "ζ = 1/2": [110, 129, 137, 160, 162, 168, 198, 199, 205, 217, 221, 227, 240, 266, 271, 278, 290, 300, 321, 340, 343, 359, 382, 387, 389, 416, 434, 439, 462, 465, 552, 562, 570, 579, 586, 586, 591, 595, 614, 621, 633, 636]}, "(0, 0, ζ)": {"ζ = 0": [0, 0, 0, 127, 128, 160, 169, 190, 199, 214, 222, 224, 238, 264, 266, 279, 300, 311, 312, 366, 371, 383, 386, 395, 398, 398, 459, 470, 489, 490, 497, 499, 504, 521, 570, 572, 614, 614, 617, 629, 635, 658], "ζ = 1/2*": [61, 63, 103, 123, 124, 168, 175, 188, 200, 207, 213, 234, 249, 272, 273, 275, 303, 312, 318, 366, 368, 379, 380, 384, 393, 395, 461, 478, 487, 489, 499, 503, 505, 515, 567, 570, 615, 616, 621, 631, 639, 656], "ζ = 1": [97, 98, 111, 112, 169, 180, 184, 184, 191, 194, 196, 253, 257, 259, 284, 285, 303, 307, 333, 349, 370, 371, 373, 374, 391, 392, 466, 486, 486, 494, 500, 501, 508, 508, 564, 566, 616, 617, 626, 628, 646, 651]}}, "density_of_states": {"bin_width_cm-1": 40, "percent_of_modes": [0, 1, 3, 8, 9, 9, 7, 5, 8, 9, 6, 4, 6, 4, 10, 7, 4, 1]}, "mean_frequency_cm-1": 369, "mean_frequency_by_element_cm-1": {"Mg": 330, "Mn": 263, "O": 441}, "debye_temperature_of_the_mean_frequency_K": 708, "widest_gap_cm-1": 0, "zero_point_energy_meV_per_atom": 68.7, "vibrational_free_energy_meV_per_atom": {"50 K": 69, "100 K": 68, "200 K": 60, "298 K": 46, "600 K": -33, "1000 K": -194}, "vibrational_entropy_J_per_K_mol_atoms": {"50 K": 0.7, "100 K": 3.4, "200 K": 10.6, "298 K": 17.3, "600 K": 32.2, "1000 K": 44.4}, "isochoric_heat_capacity_J_per_K_mol_atoms": {"50 K": 1.8, "100 K": 6.6, "200 K": 14.6, "298 K": 18.9, "600 K": 23.1, "1000 K": 24.3}, "isochoric_specific_heat_at_298_K_J_per_g_K": 0.619, "mean_on_site_force_constant_N_per_m": {"Mg": 176, "Mn": 294, "O": 205}, "rms_displacement_along_one_axis_at_298_K_Å": {"Mg": 0.075, "Mn": 0.071, "O": 0.078}, "rms_displacement_along_one_axis_at_0_K_Å": {"Mg": 0.05, "Mn": 0.04, "O": 0.054}, "rms_displacement_by_axis_at_298_K_Å": {"Mg": {"c": 0.077, "perpendicular to c": 0.074}, "Mn": {"c": 0.079, "perpendicular to c": 0.066}, "O": {"c": 0.087, "perpendicular to c": 0.073}}}, "ground_state": {"method": "r²SCAN+U", "program": "dft", "energy_above_hull_meV_per_atom": 2, "magnetic_order": "ferrimagnetic", "kind_of_order_is_decided_in_this_method": false}, "notes_on_the_results": {"notes": ["The zone's boundary is listed only where a wave doubles the cell. The softest mode there has 69% of its kinetic energy on Mn and 30% on O, and moves the atoms mostly perpendicular to c. Mn moves furthest.", "The spectrum has no gap wider than 6 cm⁻¹.", "The remaining notes are on the crystal's structure and ground state.", "The magnetic order is undecided, since most of the net moment is that of Mn spins, alone or in chains or layers, on which the other spins' couplings largely cancel, and no order was obtained that differs only in that these alternate.", "In its magnetic order, a distortion strains the crystal by up to 0.4% and shifts atoms by up to 0.01 Å, which is averaged out in the structure that is given."]}, "run_times": {"this_property": ["r²SCAN+U single point, 193 runs (spin-polarised): from 21 s (14 atoms, 192 k-points) to 89 s (28 atoms, 96 k-points) on 16 vCPUs (AMD EPYC), summing to 2.6 h.", "PBEsol+U single point, 4 runs (14 atoms, spin-polarised): from 9 s (32 k-points, light settings) to 20 s (60 k-points) on 4 vCPUs (AMD EPYC), summing to 56 s.", "PBEsol+U single point (14 atoms, 245 k-points, spin-polarised): 18 s on 16 vCPUs (AMD EPYC).", "PBEsol+U search for the lowest filling of the orbitals, 2 runs (14 atoms, 16 k-points, spin-polarised, light settings): 6 to 9 s each on 4 vCPUs (AMD EPYC).", "PBEsol+U relaxation (14 atoms, 60 k-points, spin-polarised, 5 steps): 14 s on 16 vCPUs (AMD EPYC).", "PBEsol+U single point with band energies, 2 runs (14 atoms, 245 k-points, spin-polarised): 17 s (bands at 23 k-points) and 24 s (bands at 124 k-points) on 16 vCPUs (AMD EPYC).", "PBEsol+U DFPT permittivity and Born charges with their ground state (14 atoms, 144 k-points, further k-points of its own for the field's response, spin-polarised): 62 s on 16 vCPUs (AMD EPYC).", "phonopy, phonon spectrum and thermal properties from given force constants (14 atoms): 15 s on 4 vCPUs (Intel Xeon).", "phonopy, phonon density of states from given force constants (14 atoms): 7 s on 4 vCPUs (Intel Xeon).", "phonopy, phonon dispersion from given force constants (14 atoms): 2 s on 4 vCPUs (Intel Xeon).", "Together these used 43 vCPU-hours."]}}